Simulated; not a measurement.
{"formula": "YMg2Ga9", "space_group": "P4/mmm", "property": "orbital make-up of the electronic states", "method": {"name": "r²SCAN, with Löwdin's projections of the states", "program": "our DFT code", "known_error": "In our tests on 61 crystals, our DFT code and VASP agreed within 0.05 eV on a centre and 1 point on a share nine times in ten, but another choice of orbitals often changes a share by 10 to 60% of itself, and typically moves a centre by 0.1 eV, or by 0.3 for an early metal's d and 0.7 for a metal's p."}, "notes": ["Our DFT code projects the states on free atoms' orbitals, made orthogonal by Löwdin's method, and our own script averages over energy, so counts and shares are approximate.", "A shell's centre is the mean energy of the middle 80% of its filled states, over all its element's atoms, and its marks are the means around their 10% and 90% points. Its count includes its share of the bonds, so a formally empty shell has one too.", "Energies are from the Fermi level, and states are counted down to −17 eV. A shell may have gaps between its marks, so its centre is a mean and needn't be a level. Weight in a distant band can pull a mark far out, and the centre too.", "Densities of states are of both spins, and are converged to about 5%, except beside narrow peaks and in dips. Those at the Fermi level are averaged over about 0.1 eV, so beside a steep edge they take in its tail.", "The rest of the states lies in shells that aren't named, such as most elements' outer s, or in no orbital, as between the atoms. Most metals' empty p shells aren't projected on, so their neighbours' counts and shares take in part of that weight.", "The d shell of Y is wide enough to take in part of the neighbours' states, so its weight in the filled states and at the Fermi level can be too high."], "values": {"filled_shells": {"Y 4d": {"electrons_per_atom": 2.4, "centre_eV": -2.78, "lower_mark_eV": -6.8, "upper_mark_eV": -0.4}, "Ga 4s": {"electrons_per_atom": 1.2, "centre_eV": -5.85, "lower_mark_eV": -9.7, "upper_mark_eV": -1.4}, "Ga 4p": {"electrons_per_atom": 2.1, "centre_eV": -3.72, "lower_mark_eV": -8.5, "upper_mark_eV": -0.7}}, "states_at_the_fermi_level_per_eV_per_atom": 0.37, "mean_states_per_eV_per_atom_in_ranges_from_the_fermi_level": {"−1.5 to 0 eV": 0.37, "−0.3 to 0 eV": 0.38, "0 to 0.3 eV": 0.36, "0 to 1.5 eV": 0.38}, "shares_at_the_fermi_level_percent": {"Ga 4p": 58, "Ga 4s": 22, "Y 4d": 13, "the rest": 7}, "states_at_the_fermi_level_per_eV_per_atom_of_its_element": {"Y 4d": 0.58, "Ga 4s": 0.11, "Ga 4p": 0.28}}, "structure": {"cell": {"a": 4.171, "c": 12.556}, "sites": [["Y", "1a", 0, 0, 0], ["Mg", "2g", 0, 0, 0.336], ["Ga", "1c", 0.5, 0.5, 0], ["Ga", "2e", 0, 0.5, 0.5], ["Ga", "2h", 0.5, 0.5, 0.3336], ["Ga", "4i", 0, 0.5, 0.1766]], "relaxed_in": "r²SCAN", "starting_structure": "a calculated one from the Alexandria database"}, "ground_state": {"method": "r²SCAN", "program": "our DFT code", "energy_above_hull_meV_per_atom": 87, "magnetic_order": "none"}, "notes_on_the_results": {"notes": ["Within 1.5 eV of the Fermi level the density of states, per eV and atom and averaged over about 0.1 eV, is highest (0.44) at +1.20 eV. Within 1.5 eV of the Fermi level it is lowest (0.30) at −0.50 eV."]}, "run_times": {"this_property": ["Our DFT code, r²SCAN single point with density of states (12 atoms, 243 k-points, 1,536-point k-mesh for the density of states): 22 s on 16 vCPUs (AMD EPYC)."]}}